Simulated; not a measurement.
{"step": "CCHCH2CHCCH2CH2CO* → CCHCH2CHCCHCH2CO* + H*", "face": "Ir(111)", "about": "Part of a network of reactions for the thermal atomic layer deposition of Ir on itself. The slab was cut from the crystal at rev-vdW-DF2's lattice (a = 3.859 Å), and is 11.1 Å thick, with its lowest 67% of atoms held. In rev-vdW-DF2's tests of this slab with Cl, CO and an adatom, a finer k-mesh than the energies' moved an energy of adsorption by up to 0.02 eV (1.0%), a wider cell (where the site was the same) by 0.05 eV (2.3%), and more held layers by 0.06 eV (2.9%), where the percentages are of those energies' mean size.", "method": "Plane-wave PAW DFT in our DFT code. rev-vdW-DF2 made the structures and vibrations, from starts that learned potentials proposed, and r²SCAN+rVV10, optB88-vdW and RPBE are single points on those structures. optB88-vdW is close kin to rev-vdW-DF2, so their agreement shows little, and RPBE has no dispersion, so it binds large fragments too weakly. A star marks what is adsorbed. Each fragment is alone in its cell on a clean face, where a film that grows is crowded and rough. Energies are electronic, with no zero-point energy unless they say so. The slab is Ir96, with its lowest 64 atoms held, in a cell of 1.03 nm² by 27.5 Å, with a dipole correction. Its k-mesh is 2×2 shifted for structures and 3×3 shifted for energies, which are extrapolated from a Gaussian smearing of 0.2 eV. Each energy had a search for lower electronic states. rev-vdW-DF2's also tested for a magnet, and the other methods have spin only where it found one. Wavenumbers are with the slab held still, so by the reduced mass the stretch of a bond to one of its atoms is too low, by up to about half where that atom is much the lighter. Reactants and products are each at their lowest found, and apart, from runs that aren't among those timed here. Atoms count as bonded within 1.22 times the sum of their covalent radii plus 0.1 Å, and hollows of different stacking aren't told apart.", "search": "The learned potential PET-MAD began 18 scans and 40 guesses with the bonds half made, and refined the lowest, which it also tried at 24 other places. Another learned potential climbed from 32 copies of the lowest tops. DFT tried 3 of the lowest paths, and a lower one may exist. Moves between sites and conformers are taken to be faster than the step. One calculator jumped between all these structures, which is the likely cause of any warning on its trajectory's energy.", "known_errors": ["Against 15 barriers of small molecules on Ru, Rh, Ir and NiAl, derived from measurements (three are those of functionals that match molecular beams, one of them RPBE), the mean absolute error was 0.41 eV (46% of the mean size) in rev-vdW-DF2, 0.50 (55%) in r²SCAN+rVV10, 0.35 (39%) in optB88-vdW and 0.16 (18%) in RPBE. On average rev-vdW-DF2 put the 7 from the gas 0.56 eV (77%) too low, the 5 splittings on the surface 0.29 eV (31%) too low and the 3 recombinations 0.28 eV (22%) too high. In rev-vdW-DF2, 29 differences between them of over 0.2 eV (0.87 on average) were 58% off, and 86% had the right sign. So rev-vdW-DF2 missed our pass mark (0.2 eV and 25%, with differences under 50% off and 85% right in sign). RPBE met it. Trends between faces are barely tested. No measured case had a halogen, a precursor or a large ligand, or was on Mo or a silicide.", "A random 162 steps were searched again on PET-MAD alone, about three times as hard and from another seed. In rev-vdW-DF2 its top was over 0.1 eV lower (about 14% of a typical barrier) in 24, and that much higher in 11. Only 10 of the lower ones were converged saddles that lead to the products, and those were at most 0.5 eV lower.", "As a test of the program alone, VASP made r²SCAN+rVV10 single points on the same structures for 1099 steps of smaller fragments without spin. Its barriers differed from our DFT code's by a mean 0.004 eV (0.6% of their mean size), and by at most 0.03."], "outcome": "The top is a saddle that was converged on DFT's forces, with a negative curvature along its mode. DFT relaxations from its two sides gave the structures before and after it. Those could stop at 0.05 eV/Å, so either may be a shelf and no true minimum.", "top_above_the_reactants_eV": {"rev-vdW-DF2": 0.97, "r²SCAN+rVV10": 0.99, "optB88-vdW": 1.07, "RPBE": 1.08, "range": "0.11 eV, 11% of their mean size (0.10 eV without RPBE)"}, "reaction_energy_eV": {"rev-vdW-DF2": -0.05, "r²SCAN+rVV10": -0.16, "optB88-vdW": 0.01, "RPBE": 0.04, "range": "0.20 eV, of values near zero (0.17 eV without RPBE)", "signs": "differ, but only by RPBE's"}, "rates": {"about": "By transition-state theory, at kT/h over the highest in free energy of the top and the two sides, with no tunnelling, diffusion or count of equivalent paths. Where two fragments meet, a constant is per site, and is to be multiplied by both coverages. The adsorbate's atoms vibrate harmonically on a rigid slab, with imaginary modes and those under 50 cm⁻¹ raised to that, which understates the entropy of what is loosely bound.", "°C": [200, 300, 400], "forward": {"rev-vdW-DF2_zero_point_change_to_the_top_eV": -0.17, "rev-vdW-DF2_prefactor_over_the_top_at_300_°C_per_s": "8.4e+12", "log10_rate_constant_per_s": {"rev-vdW-DF2": [4.3, 5.9, 7.0], "r²SCAN+rVV10": [4.1, 5.7, 6.8], "optB88-vdW": [3.2, 5.0, 6.2], "RPBE": [3.2, 5.0, 6.2], "range": [1.1, 0.9, 0.8], "range_without_RPBE": [1.1, 0.9, 0.8]}}, "backward": {"rev-vdW-DF2_zero_point_change_to_the_top_eV": -0.04, "rev-vdW-DF2_prefactor_over_the_top_at_300_°C_per_s": "4.9e+12", "log10_rate_constant_per_s": {"rev-vdW-DF2": [2.3, 4.1, 5.4], "r²SCAN+rVV10": [0.9, 3.0, 4.4], "optB88-vdW": [1.8, 3.7, 5.1], "RPBE": [2.1, 4.0, 5.3], "range": [1.4, 1.1, 1.0], "range_without_RPBE": [1.4, 1.1, 1.0]}}}, "in_rev-vdW-DF2": {"apart": {"CCHCH2CHCCH2CH2CO*": "C to 3 Ir; C to 1 Ir (×3); C to 2 Ir; O to 1 Ir", "CCHCH2CHCCHCH2CO*": "C to 3 Ir; C to 1 Ir (×4); C to 2 Ir; O to 1 Ir", "H*": "H to 1 Ir"}, "along_the_path": {"before": {"eV_against_the_top_on_the_structures_mesh": -0.78, "parting_C10–H12_Å": 1.11, "bonded": "C to 3 Ir; C to 1 Ir (×2); C to 2 Ir (×2); O to 1 Ir"}, "top": {"eV_against_the_top_on_the_structures_mesh": 0.0, "parting_C10–H12_Å": 1.55, "bonded": "C to 3 Ir; C to 1 Ir (×4); C to 2 Ir; H to 1 Ir; O to 1 Ir"}, "after": {"eV_against_the_top_on_the_structures_mesh": -0.53, "parting_C10–H12_Å": 2.74, "bonded": "C to 3 Ir; C to 1 Ir (×4); C to 2 Ir; H to 2 Ir; O to 1 Ir"}}, "at_the_top": {"bonds_to_the_slab_Å": {"C1–Ir(s)": [1.98, 2.01, 2.1], "C2–Ir(s)": [2.27], "C7–Ir(s)": [2.18], "C9–Ir(s)": [2.05, 2.08], "C10–Ir(s)": [2.39], "H12–Ir(s)": [1.63], "C16–Ir(s)": [2.0], "O17–Ir(s)": [2.18]}, "own_bonds_Å": {"C1–C2": 1.41, "C2–C4": 1.51, "C4–C7": 1.53, "C7–C9": 1.5, "C9–C10": 1.51, "C10–C13": 1.53, "C13–C16": 1.52, "C16–O17": 1.28}, "bader_charge_e": -0.81, "bader_charges_e": {"C1": -0.39, "C2": -0.05, "C4": 0.06, "C7": -0.07, "C9": -0.21, "C10": -0.04, "C13": 0.04, "C16": 0.63, "O17": -1.03}, "work_function_eV": {"clean": 5.75, "with_it": 4.42}, "d_band_centre_of_the_bonded_atoms_when_clean_eV": -2.13, "largest_move_of_a_slab_atom_Å": 0.2, "wavenumbers_cm-1": "782i 148 172 196 221 255 276 303 317 363 371 419 449 455 505 525 557 568 603 656 713 828 833 858 893 916 948 969 992 1042 1090 1108 1131 1165 1170 1198 1227 1273 1303 1352 1368 1393 1403 2061 2834 2908 2919 2934 2965 2978 3033", "structure_Å": "C1 0.00 0.00 1.30; C2 -0.79 -0.69 2.24; H3 -1.53 -0.11 2.82; C4 -0.28 -1.94 2.91; H5 0.20 -1.64 3.87; H6 -1.13 -2.59 3.18; C7 0.72 -2.77 2.10; H8 0.93 -3.72 2.62; C9 1.98 -2.11 1.60; C10 3.20 -1.57 2.30; H11 2.94 -0.79 3.04; H12 4.16 -0.47 1.79; C13 4.13 -2.63 2.88; H14 5.06 -2.16 3.25; H15 3.63 -3.13 3.73; C16 4.48 -3.68 1.84; O17 4.19 -4.89 2.09; Ir(s) -1.48 -0.88 0.09; Ir(s) 1.36 -0.85 0.07; Ir(s) -0.05 1.55 0.07; Ir(s) -0.06 -3.27 0.13; Ir(s) 2.64 -3.20 -0.01; Ir(s) 4.05 -0.82 0.20; Ir(s) 5.40 -3.23 0.12; Ir(s) 4.04 -5.60 0.04"}}, "run_times": ["a search for a fragment's poses with the learned potential PET-MAD (113 atoms): 780 s on 16 vCPUs (AMD EPYC).", "a search for a step's saddles with the learned potential PET-MAD (113 atoms): 719 s on 16 vCPUs (AMD EPYC).", "rev-vdW-DF2 search for a saddle and its ends in our DFT code, with the learned potential PET-MAD choosing the steps (113 atoms): 1,246 s on 16 vCPUs (AMD EPYC).", "rev-vdW-DF2 relaxation of a slab in our DFT code (96 atoms): 58 s on 16 vCPUs (AMD EPYC).", "rev-vdW-DF2 single point on a slab in our DFT code, with a search for lower electronic states, 3 runs (96 to 113 atoms): 30 to 583 s each on 16 vCPUs (AMD EPYC).", "r²SCAN+rVV10 single point on a slab in our DFT code, with a search for lower electronic states, 2 runs (96 to 113 atoms): 206 to 314 s each on 16 vCPUs (AMD EPYC).", "optB88-vdW single point on a slab in our DFT code, with a search for lower electronic states, 2 runs (96 to 113 atoms): 52 to 123 s each on 16 vCPUs (AMD EPYC).", "RPBE single point on a slab in our DFT code, with a search for lower electronic states, 2 runs (96 to 113 atoms): 39 to 100 s each on 16 vCPUs (AMD EPYC).", "searches for saddles and their ends with a learned potential, and not DFT (113 atoms): 16 s on one shared H100.", "rev-vdW-DF2 force constants of an adsorbate by finite differences in our DFT code, 3 runs (113 atoms): 839 to 1,129 s each on 16 vCPUs (AMD EPYC)."]}